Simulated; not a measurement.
{"series": "Ru(EtCp)2* + H* → Ru(EtCp)* + EtCpH* (EtCpH is 1-ethylcyclopentadiene, C7H10) (EtCp is ethylcyclopentadienyl, C7H9) on RuAl(100)", "what_changes": "the layer that covers the face", "about": "These values are gathered from the members' own records, and the series may have further members that aren't given here. A pair of members is compared in the methods that have both. The methods disagree on it if two put it in opposite orders, each by more than any stated margin, and it's otherwise too close to tell if one is within that margin. Signs are counted likewise. A percentage is null where the mean size is within the margin. Agreement between methods doesn't show that they're right.", "quantities": [{"quantity": "the top above the reactants, in eV", "methods_and_checks": ["Plane-wave PAW DFT. rev-vdW-DF2 made the structures and vibrations, from starts that learned potentials proposed, and r²SCAN+rVV10, optB88-vdW and RPBE are single points on those structures. optB88-vdW is close kin to rev-vdW-DF2, so their agreement shows little. RPBE has no dispersion, so it binds large fragments too weakly, to the slab and to each other. A star marks what is adsorbed. Energies are electronic, with no zero-point energy unless they say so. PET-MAD ran with D3 dispersion. A covered cell keeps its whole layer, and no barrier to getting through that is counted. Against 15 barriers of small molecules on Ru, Rh, Ir and NiAl, derived from measurements (three are those of functionals that match molecular beams, one of them RPBE), the mean absolute error was 0.41 eV (46% of the mean size) in rev-vdW-DF2, 0.50 (55%) in r²SCAN+rVV10, 0.35 (39%) in optB88-vdW and 0.16 (18%) in RPBE. On average rev-vdW-DF2 put the 7 from the gas 0.56 eV (77%) too low, the 5 splittings on the surface 0.29 eV (31%) too low and the 3 recombinations 0.28 eV (22%) too high. In rev-vdW-DF2, 29 differences between them of over 0.2 eV (0.87 on average) were 58% off, and 86% had the right sign. So rev-vdW-DF2 missed our pass mark (0.2 eV and 25%, with differences under 50% off and 85% right in sign). RPBE met it. Trends between faces are barely tested. No measured case had a halogen, a precursor or a large ligand, or was on Mo or a silicide. That check is of clean faces. Among spectators only two values were checked, water's binding among O on Ru and CO's barrier to burning among O on Rh (with 0.44 of a layer, against the measured 0.5), and the mean absolute error was 0.18 eV (20% of the mean size) in rev-vdW-DF2, 0.33 (37%) in r²SCAN+rVV10, 0.18 (21%) in optB88-vdW and 0.27 (30%) in RPBE. These are too few for a pass."], "members": [{"member": "none", "note": "On the lowest proposed path DFT couldn't converge this step's saddle, so the barrier is only an estimate, which may be too high or too low.", "r²SCAN+rVV10": 2.4, "optB88-vdW": 2.31, "RPBE": 2.72}, {"member": "H*, 22 in the cell, or 13.6 a nm²", "note": "On the lowest proposed path DFT couldn't converge this step's saddle, so the barrier is only an estimate, which may be too high or too low."}]}]}